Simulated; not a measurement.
{"formula": "Ni4Pd5Pt2", "space_group": "C2/m", "property": "magnetocrystalline anisotropy and orbital moments", "method": {"name": "r²SCAN with spin–orbit coupling, in the projected form, by second variation, summed by tetrahedra, without the spins' canting", "program": "dft", "known_error": "On 20 ferromagnetic metals in our tests, given their measured structures and orders, it had the measured easy direction for 16 and the anisotropy constant within a factor of two for 10, but another order can reverse its sign. r²SCAN has no unique form for spins that can tilt. On 60 random magnets with small cells, in the DFT code but with smearing, older PAW data and coarser k-meshes, the spin–orbit part in its multicollinear form, which we trust less, differed from the projected form's by a median of 21%, and had the other sign for 6."}, "notes": ["The anisotropy field is 2K/M, the magnetic hardness is √(K/μ₀M²), and the bound on the energy product is for a coercivity as large as that field.", "With so heavy an element, second variation can be a third off a self-consistent result.", "The anisotropy is for 0 K, and includes the dipolar energy. We haven't tested the orbital moments against measurements.", "An element's sites are numbered as they come in the structure.", "The remaining notes are on the crystal's structure and ground state.", "r²SCAN can give a metal moments that are too large, or that the real one lacks, and can choose the wrong order."], "structure": {"cell": {"a": 8.529, "b": 3.813, "c": 9.486, "beta": 103.11}, "sites": [["Ni", "4i", 0.1887, 0, 0.271], ["Ni", "4i", 0.4487, 0, 0.1816], ["Pd", "2a", 0, 0, 0], ["Pd", "4i", 0.2794, 0, 0.905], ["Pd", "4i", 0.3612, 0, 0.5522], ["Pt", "4i", 0.0837, 0, 0.6466]], "relaxed_in": "r²SCAN", "starting_structure": "a calculated one from the Alexandria database"}, "values": {"anisotropy_constant_MJ_per_m3": 1.73, "anisotropy_energy_meV_per_magnetic_atom": 0.4, "easy_axis": "[1 0 −0.14]", "hard_axis": "[0.41 0 1]", "direction_is_clear_of_the_k_point_error": true, "anisotropy_field_T": 9.3, "magnetic_hardness_parameter": 3.15, "bound_on_the_energy_product_kJ_per_m3": 44, "spin_magnetisation_T": 0.47, "orbital_moments_μB": {"spins along [1 0 −0.14]": {"Ni1": 0.074, "Ni2": 0.042, "Pd1": 0.025, "Pd2": 0.025, "Pd3": 0.015, "Pt": 0.119}, "spins along b": {"Ni1": 0.05, "Ni2": 0.06, "Pd1": 0.029, "Pd2": 0.021, "Pd3": 0.011, "Pt": 0.124}}}, "ground_state": {"method": "r²SCAN", "program": "dft", "energy_above_hull_meV_per_atom": 41, "magnetic_order": "ferromagnetic"}, "notes_on_the_results": {"notes": ["Spin–orbit coupling is added to the collinear state by second variation. In r²SCAN the spin moments within atomic spheres are Ni1 1.09, Ni2 1.04, Pd1 0.27, Pd2 0.29, Pd3 0.27, Pt 0.37 μB. The magnetic atoms are taken to be those of Ni1 and Ni2.", "The easiest direction is [1 0 −0.14]. Spins along b cost 0.40 meV per magnetic atom more, and along [0.41 0 1], the hardest, 0.99. The barrier between the first two is K = 1.73 MJ/m³, to within about 0.08 from the k-points and how they are summed.", "In meV per magnetic atom, the energy along b less that along [1 0 −0.14] is made of +0.380 from spin–orbit coupling in second variation with smearing, +0.023 from removing the smearing and +0.002 from the dipolar fields between the atoms (without a sample's shape). Half the change in each element's spin–orbit energy is Ni −0.100, Pd −0.077, Pt +0.442. That splits what two elements cause together equally between them, and would add up to the first part if second order were exact.", "Orbital moments are means over a site's atoms, projected on orthogonalised (Löwdin) atomic orbitals, in second variation, and positive where parallel to the atom's spin.", "The dipolar part is summed over the spin density of the run without spin–orbit coupling. It leaves out each atom's field on itself, taking an atom to be all the points that lie nearest to it.", "In its projected form, r²SCAN sees the spin density only along the direction that is being tested, so a tilt of the spins away from that direction has no exchange field. Symmetry lets the spins cant when they lie along some of these directions. The projected form leaves out the energy of that canting, which can exceed the whole anisotropy, and reverse its sign.", "The finest k-mesh has 7,776 points. The directions' energies are summed on it by tetrahedra, which have no smearing but converge more slowly with the k-mesh. The density, the spin and orbital moments and the elements' shares have a Gaussian smearing of 0.1 eV. The PAW data and the cutoff, of 627 eV, are the defaults of the DFT code."]}, "run_times": {"this_property": ["r²SCAN single point (11 atoms, 288 k-points, spin-polarised): 80 s on 8 vCPUs (Intel Xeon).", "NumPy and SciPy, dipolar sum over the spin density: 7 s on 8 vCPUs (Intel Xeon).", "r²SCAN single point with force-theorem magnetic anisotropy, continued from the converged state, 2 runs (11 atoms, 288 k-points, spin-polarised): 12 min (2,304-point k-mesh for the non-self-consistent bands) and 30 min (7,776-point k-mesh for the non-self-consistent bands) on 8 vCPUs (Intel Xeon).", "Together these used 5.8 vCPU-hours."]}}